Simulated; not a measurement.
{"formula": "RhSe2", "space_group": "Pa-3", "property": "magnetic order and moments", "units": {"net spin moment": "μB per formula unit", "spin moment of Rh": "μB"}, "notes": ["An atom's calculated moment is the spin within a sphere whose radius is about 0.4 of its shortest bond. That isn't what is measured: in an ionic crystal it leaves out part of the ion's spin, a tenth in one test. So no difference from a measured moment is worked out.", "A ground state's magnetic order is among collinear orders.", "A ground state's net spin moment is of the spins alone.", "A ground state's spin moment of Rh is of the spin within an atomic sphere.", "A hybrid's magnetic order is among a few collinear orders from r²SCAN's search.", "The starting structure is a calculated one from the Materials Project, with 12 atoms in the primitive cell.", "Each ground state has the lowest of a few collinear magnetic orders, which needn't be the real crystal's.", "A method without structure_from relaxed the crystal itself. Its time sums all of its runs on this crystal, with any search of magnetic orders. A method with structure_from starts from that ground state, whose runs its time leaves out, and so does one with relaxed_again_from, which then relaxes the crystal by its own method. Runs on elements and free atoms, which many crystals share, are mostly left out too. Machines differ, so like runs' times can differ severalfold. K-points are counted before symmetry."], "calculated": {"the local density approximation": [{"method": "LDA", "program": "our DFT code", "values": {"magnetic order": "none", "net spin moment": 0.0, "spin moment of Rh": 0.0}, "vCPU_hours": 0.43, "longest_run": "Our DFT code, LDA single point (24 atoms, 128 k-points, spin-polarised, light settings): 39 s on 16 vCPUs (AMD EPYC)"}], "GGAs": [{"method": "AM05", "program": "VASP 6.6.1", "values": {"magnetic order": "none", "net spin moment": 0.0, "spin moment of Rh": 0.0}}, {"method": "BLYP", "program": "our DFT code", "values": {"magnetic order": "none", "net spin moment": 0.0, "spin moment of Rh": 0.0}, "vCPU_hours": 0.25, "longest_run": "Our DFT code, BLYP single point (24 atoms, 64 k-points, spin-polarised, light settings): 36 s on 4 vCPUs (AMD EPYC)"}, {"method": "PBE", "program": "VASP 6.6.1", "values": {"magnetic order": "none", "net spin moment": 0.0, "spin moment of Rh": 0.0}}, {"method": "PBE", "program": "our DFT code", "values": {"magnetic order": "none", "net spin moment": 0.0, "spin moment of Rh": 0.0}, "vCPU_hours": 0.21, "longest_run": "Our DFT code, PBE single point (24 atoms, 64 k-points, spin-polarised, light settings): 32 s on 4 vCPUs (AMD EPYC)"}, {"method": "PBEsol", "program": "our DFT code", "values": {"magnetic order": "none", "net spin moment": 0.0, "spin moment of Rh": 0.0}, "vCPU_hours": 0.43, "longest_run": "Our DFT code, PBEsol single point (24 atoms, 128 k-points, spin-polarised, light settings): 26 s on 16 vCPUs (AMD EPYC)"}, {"method": "PBEsol", "program": "VASP 6.6.1", "values": {"magnetic order": "none", "net spin moment": 0.0, "spin moment of Rh": 0.0}}, {"method": "revPBE", "program": "our DFT code", "values": {"magnetic order": "none", "net spin moment": 0.0, "spin moment of Rh": 0.0}, "vCPU_hours": 0.24, "longest_run": "Our DFT code, revPBE single point (24 atoms, 64 k-points, spin-polarised, light settings): 51 s on 4 vCPUs (AMD EPYC)"}, {"method": "RPBE", "program": "our DFT code", "values": {"magnetic order": "none", "net spin moment": 0.0, "spin moment of Rh": 0.0}, "vCPU_hours": 0.23, "longest_run": "Our DFT code, RPBE single point (24 atoms, 64 k-points, spin-polarised, light settings): 52 s on 4 vCPUs (AMD EPYC)"}], "GGAs with dispersion forces": [{"method": "BEEF-vdW", "program": "VASP 6.6.1", "values": {"magnetic order": "none", "net spin moment": 0.0, "spin moment of Rh": 0.0}}, {"method": "optB86b-vdW", "program": "VASP 6.6.1", "values": {"magnetic order": "none", "net spin moment": 0.0, "spin moment of Rh": 0.0}}, {"method": "optB88-vdW", "program": "VASP 6.6.1", "values": {"magnetic order": "none", "net spin moment": 0.0, "spin moment of Rh": 0.0}}, {"method": "PBE+D3", "program": "our DFT code", "values": {"magnetic order": "none", "net spin moment": 0.0, "spin moment of Rh": 0.0}, "vCPU_hours": 0.23, "longest_run": "Our DFT code, PBE+D3 single point (24 atoms, 64 k-points, spin-polarised, light settings): 31 s on 4 vCPUs (AMD EPYC)"}, {"method": "rev-vdW-DF2", "program": "VASP 6.6.1", "values": {"magnetic order": "none", "net spin moment": 0.0, "spin moment of Rh": 0.0}}, {"method": "revPBE+D3", "program": "our DFT code", "values": {"magnetic order": "none", "net spin moment": 0.0, "spin moment of Rh": 0.0}, "vCPU_hours": 0.45, "longest_run": "Our DFT code, revPBE+D3 single point (24 atoms, 128 k-points, spin-polarised, light settings): 42 s on 16 vCPUs (AMD EPYC)"}, {"method": "rVV10", "program": "VASP 6.6.1", "values": {"magnetic order": "none", "net spin moment": 0.0, "spin moment of Rh": 0.0}}, {"method": "vdW-DF-cx", "program": "VASP 6.6.1", "values": {"magnetic order": "none", "net spin moment": 0.0, "spin moment of Rh": 0.0}}, {"method": "vdW-DF2", "program": "VASP 6.6.1", "values": {"magnetic order": "none", "net spin moment": 0.0, "spin moment of Rh": 0.0}}, {"method": "vdW-DF3-opt2", "program": "VASP 6.6.1", "values": {"magnetic order": "none", "net spin moment": 0.0, "spin moment of Rh": 0.0}}], "meta-GGAs": [{"method": "LAK", "program": "VASP 6.6.1", "values": {"magnetic order": "none", "net spin moment": 0.0, "spin moment of Rh": 0.0}}, {"method": "MS2", "program": "VASP 6.6.1", "values": {"magnetic order": "none", "net spin moment": 0.0, "spin moment of Rh": 0.0}}, {"method": "OFR2", "program": "VASP 6.6.1", "values": {"magnetic order": "none", "net spin moment": 0.0, "spin moment of Rh": 0.0}}, {"method": "revTPSS", "program": "VASP 6.6.1", "values": {"magnetic order": "none", "net spin moment": 0.0, "spin moment of Rh": 0.0}}, {"method": "r²SCAN", "program": "our DFT code", "values": {"magnetic order": "none", "net spin moment": 0.0, "spin moment of Rh": 0.0}, "vCPU_hours": 0.35, "longest_run": "Our DFT code, r²SCAN single point (24 atoms, 64 k-points, spin-polarised, light settings): 20 s on 16 vCPUs (AMD EPYC)"}, {"method": "r²SCAN", "program": "VASP 6.6.1", "values": {"magnetic order": "none", "net spin moment": 0.0, "spin moment of Rh": 0.0}}, {"method": "r²SCAN", "program": "ABINIT 10.8.3", "values": {"magnetic order": "none", "net spin moment": 0.0, "spin moment of Rh": 0.0}}, {"method": "r²SCAN+D3", "program": "our DFT code", "values": {"magnetic order": "none", "net spin moment": 0.0, "spin moment of Rh": 0.0}, "vCPU_hours": 0.41, "longest_run": "Our DFT code, r²SCAN+D3 single point (24 atoms, 64 k-points, spin-polarised, light settings): 20 s on 16 vCPUs (AMD EPYC)"}, {"method": "r²SCAN+D4", "program": "our DFT code", "values": {"magnetic order": "none", "net spin moment": 0.0, "spin moment of Rh": 0.0}, "vCPU_hours": 0.46, "longest_run": "Our DFT code, r²SCAN+D4 single point (24 atoms, 64 k-points, spin-polarised, light settings): 29 s on 16 vCPUs (Intel Xeon)"}, {"method": "r²SCAN+rVV10", "program": "our DFT code", "values": {"magnetic order": "none", "net spin moment": 0.0, "spin moment of Rh": 0.0}, "vCPU_hours": 0.4, "longest_run": "Our DFT code, r²SCAN+rVV10 single point (24 atoms, 64 k-points, spin-polarised, light settings): 24 s on 16 vCPUs (Intel Xeon)"}, {"method": "r²SCAN-L", "program": "VASP 6.6.1", "values": {"magnetic order": "none", "net spin moment": 0.0, "spin moment of Rh": 0.0}}, {"method": "SCAN", "program": "VASP 6.6.1", "values": {"magnetic order": "none", "net spin moment": 0.0, "spin moment of Rh": 0.0}}], "hybrid functionals": [{"method": "B3LYP", "program": "our DFT code", "qualified_as": {"magnetic order": "its energy against the other sort of order wasn't established"}, "values": {"magnetic order": "ferromagnetic", "net spin moment": 0.67, "spin moment of Rh": 0.49}, "vCPU_hours": 9.0, "longest_run": "Our DFT code, B3LYP relaxation (12 atoms, 54 k-points, spin-polarised, 5 steps): 11 min on 16 vCPUs (Intel Xeon)"}, {"method": "HSE06", "program": "our DFT code", "qualified_as": {"magnetic order": "its energy against the other sort of order wasn't established"}, "values": {"magnetic order": "ferromagnetic", "net spin moment": 0.99, "spin moment of Rh": 0.69}, "vCPU_hours": 10, "longest_run": "Our DFT code, HSE06 single point (12 atoms, 54 k-points, spin-polarised): 12 min on 16 vCPUs (Intel Xeon)"}, {"method": "HSE06+D3", "program": "our DFT code", "qualified_as": {"magnetic order": "its energy against the other sort of order wasn't established"}, "values": {"magnetic order": "ferromagnetic", "net spin moment": 0.86, "spin moment of Rh": 0.57}, "vCPU_hours": 4.6, "longest_run": "Our DFT code, HSE06+D3 relaxation (12 atoms, 54 k-points, spin-polarised, 5 steps): 3.3 min on 16 vCPUs (AMD EPYC)"}, {"method": "HSEsol", "program": "our DFT code", "values": {"magnetic order": "none", "net spin moment": 0.0, "spin moment of Rh": 0.0}, "vCPU_hours": 7.7, "longest_run": "Our DFT code, HSEsol relaxation (12 atoms, 54 k-points, spin-polarised, 5 steps): 5.7 min on 16 vCPUs (Intel Xeon)"}, {"method": "PBE0", "program": "our DFT code", "qualified_as": {"magnetic order": "its energy against the other sort of order wasn't established"}, "values": {"magnetic order": "ferromagnetic", "net spin moment": 0.78, "spin moment of Rh": 0.55}, "vCPU_hours": 8.8, "longest_run": "Our DFT code, PBE0 relaxation (12 atoms, 54 k-points, spin-polarised, 4 steps): 9.8 min on 16 vCPUs (Intel Xeon)"}, {"method": "r²SCAN0", "program": "our DFT code", "qualified_as": {"magnetic order": "its energy against the other sort of order wasn't established"}, "values": {"magnetic order": "ferromagnetic", "net spin moment": 0.99, "spin moment of Rh": 0.81}, "vCPU_hours": 9.0, "longest_run": "Our DFT code, r²SCAN0 relaxation (12 atoms, 54 k-points, spin-polarised, 6 steps): 8.7 min on 16 vCPUs (Intel Xeon)"}, {"method": "r²SCANh", "program": "our DFT code", "qualified_as": {"magnetic order": "its energy against the other sort of order wasn't established"}, "values": {"magnetic order": "ferromagnetic", "net spin moment": 0.99, "spin moment of Rh": 0.68}, "vCPU_hours": 7.7, "longest_run": "Our DFT code, r²SCANh relaxation (12 atoms, 54 k-points, spin-polarised, 5 steps): 4.5 min on 16 vCPUs (AMD EPYC)"}]}, "without_a_value": [{"methods": ["HSE06 in VASP"], "why": "It gave no result. The cell is over our size limit for HSE06 in VASP, which counts its volume, electrons and k-points."}, {"methods": ["linear response for U and V", "linear response for U and V in r²SCAN"], "why": "It ran, and gave no value of this that we count."}]}